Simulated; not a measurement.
{"material": "amorphous SiO₂/largely crystalline HfO₂ with an oxide layer of 75% Ba and 25% Cs", "family": "dipole layers between amorphous silica and largely crystalline hafnia", "design": {"dopant": "Ba", "codopant": "Cs", "share": 25}, "added_cations_1e14_per_cm2": {"Ba": 5.44, "Cs": 1.81}, "method": "Learned potentials made this structure. NEP89 quenched the two films, and PET-MAD relaxed them, and then, with every mass set to 25 u, melted the middle of the stack at 5000 K, held it at 3200 K for 4.5 ps, cooled it to 1400 K in 9 ps and then to 100 K, and relaxed it. r²SCAN at 500 eV (PAW, Γ point, dipole correction) then relaxed it for up to 12 steps, towards 0.12 eV/Å. Atoms tagged 0 stayed where the potentials put them, and those tagged 2 moved as one body. The undoped stacks' and crystalline oxides' values were calculated beforehand in the DFT code, with the same PAW files. A threshold shift is the vacuum step of a blank, which is the same stack with a layer of HfO₂, less this stack's.", "check_against_measurements": "This method missed its check: for six elements, differences between mean shifts were 0.32 V off, where 0.25 was allowed and predicting no change gives 0.44. That supports a large change's direction, and not its size. The other quantities are unchecked. No measured shift was compared for Ba. No measured shift was compared for Cs.", "limits": "There is no silicon channel, gate metal or fixed charge, and the layer was put at the interface by hand. The potentials have no explicit long-range electrostatics. PET-MAD's energies favour large dipoles more than r²SCAN's do, so it probably exaggerates differences between layers. The slab's free faces can set its gap. The melt's height is fixed by an assumed volume for each oxide, which the added thickness mostly repeats.", "note": "This is one small glass. Its step scatters from glass to glass by 0.6 to 1.2 V, depending on the layer, so only the mean of many is a prediction. A state's shares are as the DFT code divides it among the atoms, and another division would give other shares.", "zero_of_the_shifts": "The blank only adds HfO₂ to HfO₂, which should shift nothing, yet its vacuum step lies 0.26 ± 0.05 V from that of the stack with no layer, for an unknown cause. So the zero of these shifts is unsure by about that much, and those from the blank were mostly more negative than the measured ones.", "threshold_shift_of_all_cells_V": {"mean": -1.542, "standard_error": 0.089, "cells": 127, "mean_from_the_stack_with_no_layer": -1.273}, "r2SCAN": {"vacuum_step_hafnia_less_silica_eV": -0.832, "slab_gap_eV": 3.996, "highest_filled_state_shares": {"O": 0.93, "Si": 0.0, "Hf": 0.03, "Ba": 0.04, "Cs": 0.0}, "lowest_empty_state_shares": {"O": 0.4, "Si": 0.0, "Hf": 0.6, "Ba": 0.0, "Cs": 0.0}, "threshold_shift_V": -0.808, "largest_force_left_eV_per_angstrom": 0.077, "dopants": {"Ba": {"effective_coordination_number": 5.35, "oxygen_bond_angstrom": 2.698, "share_of_its_oxygens_on_Si": 0.26, "share_of_its_oxygens_on_Hf": 0.74}, "Cs": {"effective_coordination_number": 7.91, "oxygen_bond_angstrom": 3.184, "share_of_its_oxygens_on_Si": 0.69, "share_of_its_oxygens_on_Hf": 0.31}}, "Si_O_Si_bridges": 46, "oxygens_on_one_Si": 4, "O_O_bonds": 0}, "HSE06_on_that_structure": {"vacuum_step_hafnia_less_silica_eV": -0.98, "slab_gap_eV": 4.912}, "structure_from_the_learned_potentials": {"cell_angstrom": [10.5, 10.5, 30.0], "elements": "O O Si O Si O Si O O O O Si O Si O O Si O O O O O O Si O O O O Si O O O Si Si Si O O Si O O Si O Si O O Si Si O O Si O Si Si O Si Si O O O O O O O O O O O Si O O Si Si O O Hf Hf O O O Hf Hf O O O O Hf Hf O Hf O Hf Hf O O O O O O O Hf Hf O O O O O O O O O Hf Hf O O O Hf Hf O O Hf O Hf O O O O Hf O Hf Hf O Hf Hf O O O O O Hf O Hf O O O O O O Ba Ba Ba Cs Ba O Ba O O Ba Cs O", "tags": "000011001110110101010000001100001000010110110011101011110100011001001010111221221112122122212111212211112111122112121222212221112221122212121221111111111111111", "positions_angstrom": [[2.664, 7.051, 7.62], [5.564, 3.476, 8.092], [6.219, 0.589, 7.122], [2.446, 10.055, 9.032], [5.403, 4.208, 11.861], [7.187, 10.029, 10.76], [6.163, 3.412, 6.591], [1.375, 8.033, 5.587], [7.346, 9.372, 13.504], [6.724, 6.578, 10.182], [8.587, 4.787, 14.281], [8.824, 4.387, 7.409], [4.946, 5.757, 12.047], [4.751, 1.573, 11.742], [7.292, 1.156, 8.234], [9.542, 3.901, 11.809], [5.41, 6.345, 6.098], [4.143, 7.13, 9.961], [6.736, 7.254, 5.788], [0.056, 9.418, 10.429], [0.376, 8.959, 7.839], [8.032, 5.595, 8.089], [9.531, 3.603, 8.649], [0.558, 3.048, 8.671], [3.46, 4.846, 8.67], [6.916, 9.828, 6.387], [5.038, 2.864, 12.756], [5.767, 1.563, 10.429], [0.179, 8.973, 6.24], [4.008, 6.889, 5.404], [3.392, 2.081, 8.692], [5.607, 4.732, 5.774], [1.775, 2.504, 11.597], [7.649, 8.38, 6.579], [3.836, 6.4, 8.547], [9.908, 4.815, 6.269], [5.872, 1.86, 6.125], [0.007, 7.76, 10.858], [5.21, 6.528, 7.696], [1.403, 7.591, 9.907], [9.422, 2.244, 11.768], [7.77, 8.082, 8.19], [5.386, 6.942, 10.997], [9.273, 7.008, 10.093], [9.162, 8.438, 5.942], [3.307, 0.58, 8.069], [7.97, 6.813, 9.165], [6.998, 4.306, 12.083], [0.4, 1.591, 12.032], [0.934, 4.253, 6.163], [2.075, 3.682, 12.569], [4.21, 3.451, 8.955], [7.221, 0.958, 9.924], [5.273, 0.252, 12.552], [1.149, 9.078, 9.226], [6.473, 9.612, 12.21], [0.987, 2.714, 5.542], [4.668, 3.733, 10.498], [1.383, 4.032, 7.692], [1.86, 5.415, 5.53], [4.829, 0.07, 7.818], [1.256, 2.963, 10.105], [8.563, 1.692, 10.51], [2.594, 0.757, 6.614], [7.766, 3.491, 6.61], [8.431, 2.271, 13.131], [0.278, 0.039, 5.734], [2.464, 6.873, 6.0], [5.55, 8.285, 11.859], [0.528, 1.597, 7.923], [8.333, 3.985, 12.953], [1.073, 1.298, 6.393], [6.891, 3.415, 17.266], [3.153, 6.629, 15.207], [8.925, 5.055, 20.44], [2.371, 8.686, 24.176], [0.9, 8.689, 22.782], [10.202, 3.484, 20.984], [8.871, 8.697, 22.575], [2.373, 1.684, 24.175], [8.832, 8.816, 20.42], [10.162, 10.371, 20.969], [9.701, 6.972, 20.9], [1.225, 10.437, 24.596], [5.468, 6.878, 17.028], [2.372, 5.182, 24.173], [10.288, 3.435, 23.06], [4.626, 8.815, 18.811], [7.625, 5.187, 24.16], [3.67, 6.935, 24.545], [5.035, 6.936, 23.07], [3.896, 1.615, 20.352], [3.669, 10.435, 24.551], [7.156, 8.283, 19.443], [0.935, 2.791, 16.011], [7.832, 3.203, 20.056], [8.872, 1.686, 22.578], [3.648, 0.947, 15.685], [0.904, 5.185, 22.777], [5.033, 10.436, 23.072], [5.688, 6.86, 19.072], [7.17, 5.542, 19.526], [4.928, 10.353, 20.904], [2.742, 2.436, 18.937], [3.617, 8.69, 22.59], [2.214, 6.081, 17.823], [3.804, 3.664, 16.339], [7.808, 0.189, 20.032], [5.394, 1.585, 18.915], [6.147, 8.687, 22.776], [5.036, 3.435, 23.069], [2.529, 2.111, 16.844], [10.084, 6.968, 16.489], [6.149, 1.684, 22.783], [1.848, 8.261, 19.42], [10.29, 6.936, 23.058], [3.464, 8.813, 20.478], [8.922, 6.939, 24.528], [6.479, 10.434, 24.594], [7.624, 8.688, 24.161], [8.875, 5.188, 22.575], [0.459, 7.019, 18.192], [1.225, 3.436, 24.596], [8.92, 10.439, 24.538], [3.621, 1.683, 22.589], [4.691, 5.069, 18.729], [0.914, 10.326, 19.069], [2.416, 0.122, 20.408], [7.627, 1.685, 24.166], [10.287, 10.439, 23.063], [3.669, 3.432, 24.545], [6.216, 10.182, 18.878], [9.139, 1.715, 20.411], [6.149, 5.187, 22.775], [6.48, 3.44, 24.591], [1.227, 6.934, 24.591], [10.161, 5.329, 18.899], [8.92, 3.438, 24.531], [3.81, 5.597, 16.713], [3.621, 5.182, 22.589], [6.112, 3.605, 19.007], [0.903, 1.687, 22.78], [6.481, 6.938, 24.589], [10.238, 1.461, 18.829], [0.217, 7.413, 12.374], [6.533, 10.046, 16.981], [9.943, 8.846, 18.732], [7.657, 7.903, 15.661], [5.86, 1.911, 15.404], [2.48, 4.815, 20.206], [2.718, 9.041, 12.468], [1.085, 5.484, 13.933], [4.605, 7.074, 20.82], [9.36, 4.0, 16.75], [4.814, 3.324, 20.906], [1.767, 0.085, 17.352], [3.691, 9.049, 16.384], [10.325, 0.293, 14.833], [3.125, 1.479, 11.477]]}, "structure_after_r2SCAN": {"cell_angstrom": [10.5, 10.5, 30.0], "elements": "O O Si O Si O Si O O O O Si O Si O O Si O O O O O O Si O O O O Si O O O Si Si Si O O Si O O Si O Si O O Si Si O O Si O Si Si O Si Si O O O O O O O O O O O Si O O Si Si O O Hf Hf O O O Hf Hf O O O O Hf Hf O Hf O Hf Hf O O O O O O O Hf Hf O O O O O O O O O Hf Hf O O O Hf Hf O O Hf O Hf O O O O Hf O Hf Hf O Hf Hf O O O O O Hf O Hf O O O O O O Ba Ba Ba Cs Ba O Ba O O Ba Cs O", "tags": "000011001110110101010000001100001000010110110011101011110100011001001010111221221112122122212111212211112111122112121222212221112221122212121221111111111111111", "positions_angstrom": [[2.664, 7.051, 7.62], [5.564, 3.476, 8.092], [6.219, 0.589, 7.122], [2.446, 10.055, 9.032], [5.37, 4.161, 11.838], [7.149, 9.986, 10.651], [6.163, 3.412, 6.591], [1.375, 8.033, 5.587], [7.367, 9.348, 13.369], [6.707, 6.559, 10.162], [8.366, 4.779, 14.155], [8.824, 4.387, 7.409], [4.992, 5.723, 12.064], [4.745, 1.56, 11.672], [7.292, 1.156, 8.234], [9.535, 3.849, 11.804], [5.41, 6.345, 6.098], [4.123, 7.1, 9.974], [6.736, 7.254, 5.788], [-0.005, 9.478, 10.379], [0.376, 8.959, 7.839], [8.032, 5.595, 8.089], [9.531, 3.603, 8.649], [0.558, 3.048, 8.671], [3.46, 4.846, 8.67], [6.916, 9.828, 6.387], [5.027, 2.816, 12.726], [5.802, 1.592, 10.396], [0.179, 8.973, 6.24], [4.008, 6.889, 5.404], [3.392, 2.081, 8.692], [5.607, 4.732, 5.774], [1.79, 2.477, 11.578], [7.649, 8.38, 6.579], [3.836, 6.4, 8.547], [9.908, 4.815, 6.269], [5.872, 1.86, 6.125], [-0.057, 7.837, 10.844], [5.21, 6.528, 7.696], [1.363, 7.639, 9.938], [9.447, 2.189, 11.761], [7.77, 8.082, 8.19], [5.376, 6.901, 10.993], [9.255, 7.018, 10.083], [9.162, 8.438, 5.942], [3.307, 0.58, 8.069], [7.956, 6.81, 9.159], [6.979, 4.185, 11.874], [0.425, 1.552, 11.999], [0.934, 4.253, 6.163], [2.124, 3.667, 12.51], [4.21, 3.451, 8.955], [7.238, 0.952, 9.901], [5.273, 0.217, 12.443], [1.127, 9.112, 9.228], [6.462, 9.581, 12.105], [0.987, 2.714, 5.542], [4.601, 3.708, 10.5], [1.383, 4.032, 7.692], [1.86, 5.415, 5.53], [4.829, 0.07, 7.818], [1.253, 2.951, 10.093], [8.599, 1.63, 10.495], [2.594, 0.757, 6.614], [7.766, 3.491, 6.61], [8.4, 2.213, 13.084], [0.278, 0.039, 5.734], [2.464, 6.873, 6.0], [5.531, 8.251, 11.837], [0.528, 1.597, 7.923], [8.24, 3.907, 12.854], [1.073, 1.298, 6.393], [6.526, 3.106, 16.747], [3.017, 6.279, 14.729], [8.597, 4.667, 19.854], [1.991, 8.288, 23.605], [0.52, 8.291, 22.211], [9.865, 3.095, 20.398], [8.491, 8.299, 22.004], [1.993, 1.286, 23.604], [8.521, 8.412, 19.858], [9.842, 9.978, 20.396], [9.395, 6.563, 20.34], [0.845, 10.039, 24.025], [5.23, 6.448, 16.545], [1.992, 4.784, 23.602], [9.908, 3.037, 22.489], [4.302, 8.389, 18.29], [7.245, 4.789, 23.589], [3.29, 6.536, 23.975], [4.655, 6.538, 22.499], [3.531, 1.214, 19.772], [3.289, 10.037, 23.98], [6.836, 7.869, 18.924], [0.667, 2.288, 15.426], [7.553, 2.787, 19.381], [8.492, 1.288, 22.007], [3.347, 0.49, 15.046], [0.524, 4.786, 22.206], [4.653, 10.038, 22.502], [5.362, 6.461, 18.576], [6.775, 5.12, 19.116], [4.571, 9.951, 20.339], [2.387, 2.031, 18.371], [3.237, 8.292, 22.019], [1.896, 5.609, 17.216], [3.548, 3.215, 15.849], [7.48, -0.217, 19.516], [5.051, 1.18, 18.353], [5.767, 8.289, 22.206], [4.656, 3.037, 22.498], [2.267, 1.656, 16.239], [10.038, 6.88, 15.841], [5.769, 1.286, 22.212], [1.532, 7.845, 18.821], [9.91, 6.538, 22.488], [3.111, 8.409, 19.925], [8.542, 6.541, 23.957], [6.099, 10.036, 24.024], [7.244, 8.289, 23.59], [8.495, 4.79, 22.004], [0.2, 6.644, 17.601], [0.845, 3.038, 24.026], [8.54, 10.041, 23.967], [3.241, 1.285, 22.018], [4.337, 4.688, 18.212], [0.578, 9.925, 18.496], [2.068, -0.293, 19.842], [7.247, 1.287, 23.595], [9.907, 10.041, 22.492], [3.289, 3.034, 23.974], [5.877, 9.764, 18.402], [8.811, 1.309, 19.849], [5.769, 4.789, 22.204], [6.1, 3.042, 24.02], [0.847, 6.535, 24.02], [9.706, 5.001, 18.218], [8.54, 3.04, 23.96], [3.587, 5.143, 16.201], [3.241, 4.784, 22.018], [5.759, 3.217, 18.489], [0.523, 1.289, 22.21], [6.101, 6.54, 24.018], [9.856, 1.039, 18.217], [0.09, 7.556, 12.376], [6.193, 9.632, 16.518], [9.617, 8.446, 18.177], [7.48, 7.373, 15.229], [5.661, 1.371, 15.088], [2.139, 4.414, 19.642], [2.698, 9.092, 12.379], [0.794, 5.409, 13.744], [4.225, 6.667, 20.287], [9.1, 3.192, 16.401], [4.445, 2.921, 20.34], [1.518, -0.33, 16.832], [3.452, 8.604, 15.874], [10.074, -0.411, 14.359], [3.132, 1.447, 11.407]]}, "run_times": ["melt and quench of 2 cells with the learned potential PET-MAD, 64 runs (159 atoms): 1,975 to 6,452 s each on 4 vCPUs (AMD EPYC, Intel Xeon).", "r²SCAN relaxation, 127 runs (159 atoms): 155 to 1,009 s each on 16 vCPUs (AMD EPYC, Intel Xeon).", "HSE06 single point, 4 runs (159 atoms): 439 to 896 s each on 16 vCPUs (AMD EPYC, Intel Xeon).", "r²SCAN relaxation (159 atoms): 468 s on 16 vCPUs (AMD EPYC)."]}